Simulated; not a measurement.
{"formula": "SrCuRuO5", "space_group": "C2/c", "property": "phonon spectrum", "method": {"name": "harmonic phonons by finite displacements in r²SCAN", "program": "Our DFT code for the forces and phonopy 4.13 for the interpolation, with our own scripts for the force constants and sums", "known_error": "In our tests of r²SCAN, 11 of 136 crystals with a measured structure had an imaginary mode, and in 7 crystals whose lowest mode was at 20i to 73i cm⁻¹, VASP's lay within 9 cm⁻¹ of it."}, "notes": ["The force constants are from frozen waves at 6 distinct wavevectors, on a superlattice that is at least 11 Å across.", "The electrons are smeared by 0.15 eV, which weakens any anomaly that comes from the Fermi surface.", "The zone's boundary is listed only where a wave doubles the cell.", "The forces are those of its calculated ferrimagnetic order at 0 K.", "The k-points can move a metal's low modes far: in our tests a denser mesh raised one by half in one metal, and made a large imaginary one real in another.", "The spectrum is that of this magnetic state, and weak moments that the real metal lacks could hide an instability.", "The dispersion's lines are in the reciprocal axes of the conventional cell, and run from Γ up to the wave that doubles the primitive cell. A point with * is interpolated, which is least sure for the lowest branches, and can make a real mode imaginary. A mode with * that lies below the lowest calculated one may be the interpolation's own error.", "A negative frequency is an imaginary one.", "Wavevectors q are in the reciprocal axes of the conventional cell. After ≡ comes the shortest equivalent one.", "The remaining notes are on the crystal's structure and ground state.", "r²SCAN binds monovalent Cu in oxides too weakly against divalent Cu and the metal, by about 0.1 eV for each Cu atom in our test against measurement. So it makes Cu₂O unstable against CuO and Cu, though the real one is stable.", "Without a U, r²SCAN can turn an insulating oxide or halide with moments into a metal.", "r²SCAN can give a metal moments that are too large, or that the real one lacks, and can choose the wrong order."], "caution": "Some of these results are doubtful; see the notes after them.", "values": {"has_imaginary_modes": true, "most_imaginary_frequency_cm-1": -51, "most_imaginary_at": "q = (1, 0, 0) ≡ (0, 1, 0)", "highest_frequency_cm-1": 696, "optical_frequencies_at_gamma_cm-1": [18, 22, 54, 65, 113, 119, 123, 145, 152, 168, 172, 190, 195, 212, 221, 228, 237, 238, 255, 289, 291, 310, 329, 344, 352, 354, 355, 383, 387, 392, 420, 430, 431, 473, 475, 501, 510, 530, 532, 565, 573, 623, 629, 656, 687], "frequencies_at_zone_boundary_cm-1": {"q = (1, 0, 0) ≡ (0, 1, 0)": [-51, -41, 54, 66, 90, 114, 116, 118, 135, 138, 143, 146, 164, 166, 177, 199, 213, 214, 243, 249, 260, 263, 284, 304, 316, 318, 341, 348, 362, 364, 379, 387, 414, 424, 436, 451, 455, 510, 514, 531, 537, 541, 570, 595, 602, 621, 625, 688], "q = (1/2, 1/2, 0)": [-36, 52, 55, 69, 87, 92, 99, 105, 115, 132, 135, 145, 152, 171, 200, 204, 209, 221, 236, 237, 257, 257, 298, 304, 311, 315, 326, 338, 340, 372, 378, 393, 400, 422, 423, 452, 462, 490, 520, 531, 540, 556, 556, 575, 614, 626, 634, 695], "q = (1/2, 1/2, 1/2)": [17, 24, 57, 73, 94, 98, 108, 118, 134, 136, 158, 158, 169, 177, 195, 199, 217, 221, 228, 232, 254, 264, 294, 302, 309, 314, 328, 329, 359, 366, 376, 388, 410, 413, 423, 452, 455, 481, 521, 533, 543, 549, 584, 587, 594, 609, 664, 677], "q = (0, 0, 1/2)": [30, 30, 58, 58, 87, 87, 100, 100, 143, 143, 159, 159, 185, 185, 196, 196, 207, 207, 227, 227, 269, 269, 290, 290, 315, 315, 339, 339, 343, 343, 380, 380, 407, 407, 429, 429, 474, 474, 505, 505, 546, 546, 591, 591, 596, 596, 675, 675], "q = (1, 0, 1/2) ≡ (0, 1, 1/2)": [40, 40, 84, 84, 96, 96, 124, 124, 139, 139, 147, 147, 169, 169, 196, 196, 220, 220, 259, 259, 262, 262, 297, 297, 316, 316, 328, 328, 363, 363, 390, 390, 406, 406, 454, 454, 472, 472, 515, 515, 552, 552, 589, 589, 594, 594, 666, 666]}, "dispersion_cm-1": {"(ζ, 0, 0)": {"ζ = 0": [0, 0, 0, 18, 22, 54, 65, 113, 119, 123, 145, 152, 168, 172, 190, 195, 212, 221, 228, 237, 238, 255, 289, 291, 310, 329, 344, 352, 354, 355, 383, 387, 392, 420, 430, 431, 473, 475, 501, 510, 530, 532, 565, 573, 623, 629, 656, 687], "ζ = 1/2*": [-20, 38, 64, 65, 82, 85, 99, 112, 112, 124, 144, 152, 165, 185, 185, 201, 204, 219, 229, 241, 257, 261, 298, 303, 310, 317, 330, 335, 345, 371, 381, 386, 401, 421, 422, 451, 457, 499, 525, 528, 542, 543, 559, 575, 618, 626, 634, 695], "ζ = 1": [-51, -41, 54, 66, 90, 114, 116, 118, 135, 138, 143, 146, 164, 166, 177, 199, 213, 214, 243, 249, 260, 263, 284, 304, 316, 318, 341, 348, 362, 364, 379, 387, 414, 424, 436, 451, 455, 510, 514, 531, 537, 541, 570, 595, 602, 621, 625, 688]}, "(0, ζ, 0)": {"ζ = 0": [0, 0, 0, 18, 22, 54, 65, 113, 119, 123, 145, 152, 168, 172, 190, 195, 212, 221, 228, 237, 238, 255, 289, 291, 310, 329, 344, 352, 354, 355, 383, 387, 392, 420, 430, 431, 473, 475, 501, 510, 530, 532, 565, 573, 623, 629, 656, 687], "ζ = 1/2*": [-50, -21, 49, 54, 74, 93, 102, 115, 121, 135, 139, 146, 163, 170, 188, 191, 204, 226, 235, 240, 244, 265, 297, 298, 316, 328, 337, 348, 356, 359, 378, 386, 403, 422, 432, 443, 463, 491, 507, 524, 530, 542, 563, 572, 623, 625, 645, 688], "ζ = 3/4*": [-53, -33, 52, 63, 87, 108, 115, 119, 130, 139, 142, 144, 162, 169, 178, 191, 210, 221, 241, 245, 254, 264, 291, 303, 317, 320, 343, 344, 360, 362, 377, 387, 411, 424, 434, 448, 457, 504, 511, 528, 540, 540, 571, 573, 621, 622, 629, 688], "ζ = 1": [-51, -41, 54, 66, 90, 114, 116, 118, 135, 138, 143, 146, 164, 166, 177, 199, 213, 214, 243, 249, 260, 263, 284, 304, 316, 318, 341, 348, 362, 364, 379, 387, 414, 424, 436, 451, 455, 510, 514, 531, 537, 541, 570, 595, 602, 621, 625, 688]}, "(0, 0, ζ)": {"ζ = 0": [0, 0, 0, 18, 22, 54, 65, 113, 119, 123, 145, 152, 168, 172, 190, 195, 212, 221, 228, 237, 238, 255, 289, 291, 310, 329, 344, 352, 354, 355, 383, 387, 392, 420, 430, 431, 473, 475, 501, 510, 530, 532, 565, 573, 623, 629, 656, 687], "ζ = 5/24*": [-25, 27, 46, 52, 60, 66, 81, 113, 117, 140, 153, 155, 163, 177, 187, 199, 211, 220, 237, 237, 238, 254, 288, 290, 310, 326, 338, 342, 351, 372, 373, 389, 390, 421, 423, 435, 473, 474, 502, 509, 535, 540, 567, 577, 617, 620, 661, 685], "ζ = 1/4*": [-23, 30, 50, 58, 64, 71, 88, 110, 119, 147, 155, 156, 162, 178, 187, 200, 210, 219, 234, 237, 247, 255, 287, 290, 306, 327, 337, 341, 350, 369, 374, 388, 391, 421, 422, 435, 473, 473, 503, 508, 536, 542, 569, 579, 614, 617, 663, 684], "ζ = 1/2": [30, 30, 58, 58, 87, 87, 100, 100, 143, 143, 159, 159, 185, 185, 196, 196, 207, 207, 227, 227, 269, 269, 290, 290, 315, 315, 339, 339, 343, 343, 380, 380, 407, 407, 429, 429, 474, 474, 505, 505, 546, 546, 591, 591, 596, 596, 675, 675]}}, "density_of_states": {"bin_width_cm-1": 40, "percent_of_modes": [2, 6, 7, 8, 7, 8, 6, 7, 8, 7, 6, 5, 3, 7, 5, 4, 2, 2], "percent_imaginary": 1.2}, "mean_frequency_cm-1": null, "zero_point_energy_meV_per_atom": null, "vibrational_entropy_J_per_K_mol_atoms": null, "isochoric_heat_capacity_J_per_K_mol_atoms": null}, "structure": {"cell": {"a": 6.31, "b": 9.368, "c": 7.227, "beta": 109.31}, "sites": [["Sr", "4e", 0, 0.334, 0.25], ["Cu", "4e", 0, 0.6828, 0.25], ["Ru", "4a", 0, 0, 0], ["O", "4e", 0, 0.0666, 0.25], ["O", "8f", 0.0834, 0.1913, 0.5894], ["O", "8f", 0.1918, 0.4493, 0.9357]], "relaxed_in": "r²SCAN", "starting_structure": "a calculated one from the Alexandria database"}, "ground_state": {"method": "r²SCAN", "program": "our DFT code", "energy_above_hull_meV_per_atom": 100, "magnetic_order": "ferrimagnetic"}, "notes_on_the_results": {"notes": ["The imaginary modes weren't calculated again with more k-points, although too few can make one where the bands are steep.", "There are imaginary modes at 2 of the 6 wavevectors that were calculated. The lowest calculated mode is 51i cm⁻¹ at the zone-boundary point q = (1, 0, 0) ≡ (0, 1, 0). It has 61% of its kinetic energy on Sr, 20% on O and 19% on Cu. Sr moves furthest. So in r²SCAN the crystal would distort at 0 K, but that functional can invent such a mode in a magnetic metal. In our test it gave a stable ferromagnet (hcp Co) a mode of about 250i cm⁻¹ in two codes, where PBEsol has a real one at 266 cm⁻¹.", "The sums over the modes don't count as values, since they need every mode to be real. With every imaginary mode, which is 1.2% of all, taken as a real one of the same size, the sums over the zone give a mean frequency of 316 cm⁻¹, a zero-point energy of 58.7 meV per atom, and at 298 K an entropy of 23.2 and a heat capacity of 20.0 J/(K·mol of atoms).", "It's calculated as a metal, without LO–TO splitting, so if the real crystal has a gap, the top of each band of modes may be too low.", "The remaining notes are on the crystal's structure and ground state.", "The ground state leaves out spin–orbit coupling, which is strong on Ru, and can change or remove the moments, and with them the order and any gap."]}, "run_times": {"this_property": ["Our DFT code, r²SCAN single point, 122 runs (spin-polarised): from 21 s (16 atoms, 192 k-points) to 4.3 min (32 atoms, 96 k-points) on 16 vCPUs, summing to 2.6 h.", "phonopy, phonon spectrum and thermal properties from given force constants (16 atoms): 2 s on 4 vCPUs (AMD EPYC).", "phonopy, phonon density of states from given force constants (16 atoms): 1 s on 4 vCPUs (AMD EPYC).", "phonopy, phonon dispersion from given force constants (16 atoms): 2 s on 4 vCPUs (AMD EPYC).", "Together these used 42 vCPU-hours."]}}